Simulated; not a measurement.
{"formula": "Pb2HgO2Cl2", "space_group": "C2/m", "property": "electric field gradients and quadrupole couplings", "method": {"name": "r²SCAN+rVV10", "program": "dft", "known_error": "These runs use's own PAW data, which differ from the ground state's."}, "notes": ["The gradients are for atoms at rest. Vzz is the tensor's principal value of largest size. A coupling is the size of eQVzz/h, for the isotope's tabulated quadrupole moment Q (Stone, IAEA, INDC(NDS)-0833, 2021).", "Spin–orbit coupling is left out, which can move the gradients at and beside Pb and Hg. In our tests it moved some heavy elements' by next to nothing, and Bi's in Bi₂Se₃ by over half.", "We haven't compared a gradient at Pb and Hg with measurement, so the known error doesn't cover it.", "The remaining notes are on the crystal's structure and ground state.", "The gap in r²SCAN+rVV10 is typically 20 to 30% too narrow, by our tests.", "With spin–orbit coupling a gap in r²SCAN+rVV10 is usually too narrow, so it needn't be nearer the real one than the gap without."], "caution": "Some of these results are doubtful; see the notes after them.", "structure": {"cell": {"a": 11.723, "b": 3.907, "c": 7.841, "beta": 123.06}, "sites": [["Pb", "4i", 0.18, 0, 0.753], ["Hg", "2a", 0, 0, 0], ["O", "4i", 0.1933, 0, 0.0653], ["Cl", "4i", 0.4314, 0, 0.662]], "relaxed_in": "r²SCAN+rVV10", "starting_structure": "a calculated one from the Materials Project"}, "values": {"sites": {"Pb": {"Vzz_1e21_V_per_m2": 29.1, "asymmetry": 0.81}, "Hg": {"Vzz_1e21_V_per_m2": -58.7, "asymmetry": 0.17, "Vzz_axis": "towards a neighbouring O", "isotope": "201Hg", "quadrupole_coupling_size_MHz": 549, "highest_NQR_line_MHz": 276}, "O": {"Vzz_1e21_V_per_m2": 7.66, "asymmetry": 0.08, "isotope": "17O", "quadrupole_coupling_size_MHz": 4.74, "highest_NQR_line_MHz": 1.42}, "Cl": {"Vzz_1e21_V_per_m2": 1.54, "asymmetry": 0.27, "isotope": "35Cl", "quadrupole_coupling_size_MHz": 3.05, "highest_NQR_line_MHz": 1.54}}}, "ground_state": {"method": "r²SCAN+rVV10", "program": "dft", "energy_above_hull_meV_per_atom": 0, "magnetic_order": "none"}, "notes_on_the_results": {"notes": ["Where the asymmetry is near 1, Vzz's sign and axis say little."]}, "run_times": {"this_property": ["r²SCAN+rVV10 single point with electric field gradients (7 atoms, 288 k-points): 15 s on 4 vCPUs (Intel Xeon)."]}}